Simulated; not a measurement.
{"film": "amorphous In–Zn oxide (In:Zn = 1:5)", "defect": "one Cl in place of an O", "series": "Cl atoms in place of O in amorphous In–Zn oxide (In:Zn = 1:5), from site to site", "method": "Plane-wave PAW DFT in our DFT code, at the one k-point (¼, ¼, ¼) and at the film's own fixed lattice. r²SCAN found the structures, with the middle of a smooth cutoff at 330 eV in the searches and then at 540 eV. HSE06, DD-PBE0 and HISS are single points at those structures, at 510 eV. DD-PBE0 has 1/ε∞ = 0.253 of exact exchange, by the film's calculated ε∞, and HISS is a double range-separated hybrid. An even number of electrons was relaxed without spin, and then tested for a lower magnetic state in r²SCAN, but not in the hybrids. \"HSE06, relaxed\" is no single point, but has each structure converged again in HSE06. At each charge DFT relaxed starting structures about the site. Where a first round of those gave a form of the wanted sort, with an even number of electrons, a learned potential proposed more. The lowest form of that sort was taken, which needn't be the lowest in the cell. Where hops were searched, it then settled, step by step, into any lower minimum that it reaches with its charge kept, either over less than 0.2 eV or, if that minimum is no hop away, by a way no higher than its lowest hop. The film wasn't annealed about it. At +1 it's the ion Cl⁻ at the chosen O's site, or within 2.5 Å of it. At −1, r²SCAN searched for a form that traps two further electrons on metals, of which one lies within 4.2 Å of that site or of the ion. Where there is none, or the level (+1/−1) lies over the conduction edge, it's a shallow donor as far as this search shows, and any such trap is at most metastable. Its starts had the ion at or beside its site, so that form and level are for an ion that has had no time to diffuse away. Parting into a neutral vacancy and a distant ion is often lower, and is estimated apart, where both were calculated. That adds the vacancy's formation energy to that of the added ion that is its cell's lowest in r²SCAN, with no interaction or barrier. Charge 0 wasn't searched, since all three traps of one electron that we tested gave it to the band in a larger cell. A formation energy has the Fermi level at the same method's conduction edge, counts Cl from ½Cl₂ and O from ½O₂ at rest, and has Kumagai and Oba's correction for a charge's images. A level (q/q′) is the Fermi level at which those charges' lowest forms tie. Unless they say otherwise, levels are counted from the same method's conduction edge in the perfect cell, with its atoms at rest, so a positive one is in the band. The valence edge is that cell's highest filled level, and a level under it means that the holes would rather be in the band. Two charges' forms may lie at different places, and what is calculated from both then includes the energy of that move. The edges are from a 2×2×2 mesh through Γ. Electrons that spread over more than a quarter of the atoms are the band's, and give no value. Atoms' charges and spins, lengths and harmonic wavenumbers are r²SCAN's, the last with all but the defect's own atoms held. A free energy adds the ideal gases, those atoms' modes and an O₂'s spin states, less the chosen O's three modes for each O of the film that those atoms include or replace, and no other change in the film's vibrations or edges. To see whether the glass itself had relaxed, each of r²SCAN's forms was undone and relaxed, which can miss a gain. A form one hop away wasn't, and may include one. It's the end of a hop that was recorded, and others may end lower. In, Ga and Zn count as bonded to O, F or N within 2.65, 2.35 and 2.5 Å, and to Cl within 0.35 more. Two anions are bonded within 2.1 Å, or 2.3 with Cl. A metal's count of O leaves out an added O₂. Its bond to O is broken or made if it passes that length by 0.15 Å on both sides. Coordinates are in Å from the middle of the defect's anions, or from the O that has most of a lone hole, as are a form's distances to the chosen site and to other forms. The film's change leaves out any atom that is added or taken out, with its bonds.", "film's_making": "The film is modelled by 6 cubic, periodic and stoichiometric cells of 150 atoms, with no surface and no hydrogen of their own. A learned potential cooled each from a melt, at 30 K/ps from 1,900 to 700 K, at no pressure. Most compositions were cooled more slowly, but those like this one then tend to crystallise. 2 more of this film's cells were dropped for beginning to crystallise. r²SCAN relaxed the cells to zero pressure, though a cube keeps a shear stress of about 1 GPa, and aged them: it put a vacancy (neutral, and +2) or a proton at each O, or a hydride beside each metal atom, relaxed, undid that and relaxed again, and kept any form that was over 0.04 eV lower with no O–O or metal–metal bond. A wider search can still find lower ones. A sputtered or ALD film isn't made so, and its structure may differ.", "known_errors": "At 30 sites of ten such defects in three compositions, r²SCAN's search was repeated with up to twice the starts and other random shakes. Of their 55 forms, 51 kept their energy within 0.05 eV. The other four differed by 0.3 to 0.5 eV (20 to 35% of r²SCAN's mean gap), two each way, so a search can miss a lower form. The two that fell were among the five traps beside F or Cl, so the level (+1/−1) may well be too high, there by 0.15 eV. In cells four times as large, relaxed again in r²SCAN at the lower cutoff and with no new search, 55 formation energies moved by 0.13 eV, and 39 levels by 0.12 (root mean squares; both about 9% of that gap). Those of charged added O, of two holes and of two trapped electrons moved by up to 0.5. At the same structures, 16 r²SCAN levels differed in VASP by 0.04 eV, and 47 formation energies by 0.08 (root mean squares; 3 and 6% of that gap). At 15 sites this defect's formation energy at +1 was higher there, by 0.13 eV (9%) on average, for a reason that we haven't traced. From each method's conduction edge, 27 two-electron levels of added O, and of N, F or Cl in an O's place, lay on average 0.60 eV higher in r²SCAN than in the RPA with G₀W₀'s edge, and 0.42 higher in HSE06 (20 and 14% of G₀W₀'s gap). DD-PBE0's and HISS's differed from the RPA's by 2 and 4% of it (root mean squares).", "lab_check": "No energy or level of this defect in an amorphous film was compared with a measurement, so those and their trends with composition are unchecked. In crystals, the enthalpies of making ZnCl₂, GaCl₃ and InCl₃ from their metals' oxides and Cl₂, with O₂ given off, were compared with measured ones, at 298 K and with r²SCAN's harmonic modes. HSE06's were 0.06 eV off for each Cl (a root mean square; 25% of these small enthalpies), within our bar of 0.2 eV, r²SCAN's 28%, DD-PBE0's 24% and HISS's 9%. HSE06's changes between metals were off by 12% of the measured changes, within our bar of 50%. None has dispersion, which would lower these open crystals, so errors may cancel there. HSE06's gap of amorphous InGaZnO₄ is 21% under measured ones, and DD-PBE0's and HISS's are 8 to 9% over.", "cell": {"atoms": "In12 Zn60 O78", "side_Å": 12.24, "film's_density_g/cm³": 5.92}, "site": "cell 2, site 143 (InZn3), an O that was chosen at random, apart from its cell's others", "that_O_in_the_perfect_film": {"its_metals_(and_how_many_O_each_has)": "Zn at 1.96 Å (4 O), Zn at 1.98 Å (4 O), Zn at 2.00 Å (4 O), In at 2.23 Å (5 O)", "Bader_charge_e": -1.28, "electron's_potential_energy_over_the_mean_at_O_eV": -0.1, "atoms_within_3.5_Å_of_it_xyz": "O 0.00 0.00 0.00; Zn -0.56 -1.78 -0.60; Zn 1.43 0.68 -1.18; Zn 0.53 0.05 1.93; In -1.77 1.19 0.64; O -1.30 2.06 -1.31; O 1.20 -2.64 -0.39; O -0.58 1.72 2.30; O -1.28 -1.44 -2.34; Zn -1.80 0.49 -2.46; O 2.41 0.21 1.93; O -0.53 -1.20 2.89; Zn 2.83 -1.65 -0.68; O 1.15 0.22 -3.16; O -3.06 -0.35 1.38; O 2.07 2.49 -1.14"}, "cell's_gap_eV": {"r²SCAN": 0.86, "HSE06": 1.95, "DD-PBE0": 2.67, "HISS": 2.81, "HSE06, relaxed": 1.99}, "calculated_static_permittivity_in_the_correction": 12.1, "charges": [{"charge": "+1", "starting_structures": "25", "it_is": "a chloride ion", "its_anions": [{"atom": "Cl", "its_metals_(and_how_many_O_each_has)": "Zn at 2.39 Å (3 O), Zn at 2.42 Å (3 O), Zn at 2.44 Å (3 O), In at 2.72 Å (4 O)", "Bader_charge_e": -0.66}], "from_the_chosen_site_Å": 0.23, "film's_change": {"furthest_move": "Zn by 0.59 Å", "move_over_0.5_Å": "1 Zn"}, "atoms_within_3.5_Å_xyz": "Cl 0.00 0.00 0.00; Zn 1.69 0.84 -1.48; Zn -0.80 -2.18 -0.70; Zn 0.31 0.23 2.41; In -2.16 1.40 0.87; O -1.57 2.12 -1.11; O 1.03 -2.71 -0.38; O 2.15 0.32 2.12; O -1.48 -1.41 -2.29; Zn -2.00 0.55 -2.32; Zn 2.62 -1.64 -0.62; O -0.86 1.83 2.43; O -0.79 -1.14 3.05; O 1.01 0.26 -3.22; O 3.37 0.20 -0.59; O 1.92 2.68 -1.15", "its_own_atoms'_wavenumbers_cm⁻¹": [248, 215, 195], "formation_energy_eV": {"r²SCAN": 1.16, "HSE06": 1.46, "DD-PBE0": 1.76, "HISS": 1.75, "HSE06, relaxed": 1.47}, "of_which_the_images'_correction_in_r²SCAN_eV": 0.12, "to_add_for_a_free_energy_eV": {"against": "1 bar of Cl₂ and 0.2 bar of O₂", "100 °C": -0.04, "250 °C": -0.06}}, {"charge": "−1", "starting_structures": "42, of which 32 shared their charge with a band, or had no bond to hold it", "it_is": "a chloride ion, with two electrons trapped near it", "its_anions": [{"atom": "Cl", "its_metals_(and_how_many_O_each_has)": "Zn at 2.29 Å (3 O), Zn at 2.44 Å (3 O), Zn at 2.49 Å (2 O), In at 2.84 Å (4 O)", "Bader_charge_e": -0.67}], "trapped_electrons": {"of_the_highest_filled_level": "Zn with 2 O has 20% (and gains 0.56 e), Zn with 3 O has 16% (and gains 0.43 e)", "closest_of_those_metals": "Zn–Zn at 2.53 Å, against 3.33 in the perfect film"}, "from_the_chosen_site_Å": 0.42, "film's_change": {"furthest_move": "O by 2.29 Å", "move_over_0.5_Å": "2 O and 3 Zn", "bonds_broken": "4 Zn–O", "bonds_made": "3 Zn–O"}, "atoms_within_3.5_Å_xyz": "Cl 0.00 0.00 0.00; Zn 1.64 0.74 -1.42; Zn -0.96 -2.19 -0.46; Zn -0.11 -0.40 2.45; O -1.75 2.00 -0.86; In -2.31 1.25 1.09; O 0.87 -2.82 -0.19; O 1.77 0.00 2.37; O -1.61 -1.46 -2.09; Zn 2.46 -1.74 -0.46; Zn -2.15 0.48 -2.15; O -0.90 1.54 2.57; O 0.91 0.15 -3.13; O 1.80 2.57 -1.00; O 3.27 0.07 -0.44; Zn -0.17 3.11 -1.13", "its_own_atoms'_wavenumbers_cm⁻¹": [252, 217, 198], "trapped_electrons'_Kohn–Sham_level_from_the_conduction_edge_eV": {"r²SCAN": 0.16, "HSE06": -0.35, "DD-PBE0": -1.01, "HISS": -0.75, "HSE06, relaxed": -0.44}, "formation_energy_eV": {"r²SCAN": 4.62, "HSE06": 4.64, "DD-PBE0": 4.33, "HISS": 4.54, "HSE06, relaxed": 4.61}, "of_which_the_images'_correction_in_r²SCAN_eV": 0.09, "to_add_for_a_free_energy_eV": {"against": "1 bar of Cl₂ and 0.2 bar of O₂", "100 °C": -0.03}}], "between_the_charges'_forms_in_r²SCAN_Å": {"+1 and −1": 0.3}, "levels_from_the_conduction_edge_eV": {"(+1/−1)": {"r²SCAN": 1.73, "HSE06": 1.59, "DD-PBE0": 1.28, "HISS": 1.39, "HSE06, relaxed": 1.57}}, "stablest_of_these_charges_at_the_conduction_edge,_before_any_hop": {"r²SCAN": "+1", "HSE06": "+1", "DD-PBE0": "+1", "HISS": "+1", "HSE06, relaxed": "+1"}, "those_methods_agree_on_it": true, "formation_energy_of_this_site's_bare_vacancy,_before_any_settling_elsewhere,_by_charge_eV": {"+2": {"r²SCAN": 3.5, "HSE06": 3.74, "DD-PBE0": 4.39, "HISS": 4.7, "HSE06, relaxed": 3.76}, "0": {"r²SCAN": 3.78, "HSE06": 3.55, "DD-PBE0": 3.57, "HISS": 3.97, "HSE06, relaxed": 3.54}}, "energy_of_filling_it_from_½Cl₂,_with_electrons_at_the_conduction_edge_eV": {"from charge 0 to +1": {"r²SCAN": -2.62, "HSE06": -2.09, "DD-PBE0": -1.81, "HISS": -2.22, "HSE06, relaxed": -2.07}, "from charge +2 to +1": {"r²SCAN": -2.34, "HSE06": -2.28, "DD-PBE0": -2.63, "HISS": -2.95, "HSE06, relaxed": -2.29}}, "if_it_parts_into_that_vacancy_and_a_distant_ion": {"added_ions_compared_in_this_cell": 1, "formation_energy_of_the_lowest_at_−1_eV": {"r²SCAN": -0.58, "HSE06": -0.49, "DD-PBE0": -0.83, "HISS": -1.16, "HSE06, relaxed": -0.5}, "its_sum_with_the_neutral_vacancy's_eV": {"r²SCAN": 3.2, "HSE06": 3.06, "DD-PBE0": 2.74, "HISS": 2.81, "HSE06, relaxed": 3.04}, "that_sum_over_the_searched_form_at_−1_eV": {"r²SCAN": -1.42, "HSE06": -1.58, "DD-PBE0": -1.6, "HISS": -1.73, "HSE06, relaxed": -1.57}, "level_(+1/−1)_with_that_sum,_from_the_conduction_edge_eV": {"r²SCAN": 1.02, "HSE06": 0.8, "DD-PBE0": 0.49, "HISS": 0.53, "HSE06, relaxed": 0.78}}, "notes": ["At charge −1, in r²SCAN, the highest filled level lies over the conduction edge or within 0.3 eV of it, so in a larger cell the band may take its electrons.", "At charge −1, the film doesn't go back once the defect is undone, but in r²SCAN stays 1.84 eV over where it began.", "In r²SCAN, HSE06, DD-PBE0, HISS and relaxed HSE06 it's a shallow donor here, unless the ion can leave its site behind, and this form at −1 is at most metastable."], "note_on_the_runs": "A run of rough relaxations has up to four, with the time of all and the steps of the longest.", "run_times": ["rough r²SCAN relaxations of a search, in our DFT code, 30 runs (150 atoms): 68 to 1,358 s each on 4 vCPUs (AMD EPYC, Intel Xeon).", "relaxations with a learned potential, and not DFT (150 atoms): 5 s on one shared H100.", "r²SCAN relaxation and single point, in our DFT code, 4 runs (150 atoms): 134 to 538 s each on 8 vCPUs (AMD EPYC, Intel Xeon).", "single points in HSE06, DD-PBE0, HISS, with the search for lower states, in our DFT code, 3 runs (150 atoms): 47 to 53 s each on one H100.", "HSE06 relaxation and single point, in our DFT code, 3 runs (150 atoms): 19 to 25 s each on one H100.", "r²SCAN force constants by finite differences, in our DFT code, 3 runs (150 atoms): 186 to 407 s each on 8 vCPUs (AMD EPYC, Intel Xeon).", "the molecule Cl₂ in each method, with its modes, in our DFT code (2 atoms): 140 s on 8 vCPUs (AMD EPYC).", "the molecule O₂ in each method, in our DFT code (2 atoms): 44 s on one H200.", "single points in r²SCAN, HSE06, DD-PBE0, HISS, with the search for lower states, in our DFT code (150 atoms): 101 s on one H100.", "single points in HSE06, with the search for lower states, in our DFT code (150 atoms): 36 s on one H100."]}